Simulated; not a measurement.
{"formula": "BiCu7O12", "space_group": "Im-3", "property": "altermagnetism and spin splitting", "method": {"name": "r²SCAN", "program": "dft", "known_error": "Its classing of a given order agreed with a second analysis for all 137 antiferromagnets in our tests, so it is as sure as the calculated order and structure."}, "notes": ["The values leave out spin–orbit coupling.", "The remaining notes are on the crystal's structure and ground state.", "r²SCAN binds monovalent Cu in oxides too weakly against divalent Cu and the metal, by about 0.1 eV for each Cu atom in our test against measurement. So it makes Cu₂O unstable against CuO and Cu, though the real one is stable.", "r²SCAN can choose the wrong magnetic order, or give one to a crystal that really has none."], "caution": "The crystal's structure or ground state is in some doubt; see the notes after the results.", "structure": {"cell": {"a": 7.272}, "sites": [["Bi", "2a", 0, 0, 0], ["Cu", "6b", 0, 0.5, 0.5], ["Cu", "8c", 0.25, 0.25, 0.25], ["O", "24g", 0, 0.1716, 0.3122]], "relaxed_in": "r²SCAN", "starting_structure": "a calculated one from the Alexandria database"}, "values": {"is_altermagnet": false, "largest_spin_moment_within_a_sphere_μB": 0.76, "best_other_order_less_best_altermagnet_meV_per_magnetic_atom": -66}, "ground_state": {"method": "r²SCAN", "program": "dft", "energy_above_hull_meV_per_atom": 29, "magnetic_order": "antiferromagnetic"}, "notes_on_the_results": {"notes": ["In the calculated order, spins are opposed in all of the Cu2–Cu2 pairs at 3.64 Å and in none at 5.14 Å. An element's sites are numbered as they come in the structure. The real crystal's pattern can be another.", "It isn't an altermagnet, since a translation takes one spin's atoms to the other's, which makes the two spins' bands the same at every k-point. Of the orders that were searched, the best altermagnet lies 66 meV per magnetic atom higher. That compares the best order of each sort on the structure and k-points of the search's rougher runs, and so leaves out what each gains by relaxing.", "The remaining notes are on the crystal's structure and ground state.", "The ground state's band edges weren't searched for again with spin–orbit coupling, so its gap with that may be too wide.", "Without a U, the gap in r²SCAN of a compound with moments on an open d shell can be several times too narrow."]}}